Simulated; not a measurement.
{"defect": "a dangling bond on Ge, backed by three Ge", "passivant": "F", "place": "0.6 Å into the Ge from interface 2, the lower (001) face of Ge under HfO₂", "stack": "HfO₂ on Ge(001)", "series": ["one dangling bond's passivants (at H107, a dangling bond on Ge, backed by three Ge) in a stack of HfO₂ on Ge(001), by the passivant", "F on the dangling bonds in a stack of HfO₂ on Ge(001)"], "model": "The clean cell has 215 atoms and is 11.4 × 11.4 Å in the plane. It repeats 15 Å of Ge and 13 Å of amorphous HfO₂, with no vacuum. The cell is a periodic stack of 15 Å of Ge(001), at its own r²SCAN lattice in the plane, and 13 Å of amorphous HfO₂, of about 10.0 g/cm³. The channel's two faces have 24 Ge–O and 4 Ge–H bonds, and 2 Ge–Ge between their own atoms. The film has just enough oxygen to close every shell. The learned potentials NEP89 and PET-MAD melted the film and cooled it over about 160 ps, with restraints that kept the faces' chosen bonds, the layers and a small dipole, and kept it from crystallising. It was chosen from several such quenches for a clean gap and a weak field in the channel, in r²SCAN. r²SCAN made and undid 12 defects in it, to let it settle, and relaxed its atoms and its period. A real interface has many local structures, and this is only one model.", "method": "Plane-wave PAW DFT in our DFT code, with waves that fade out about a cutoff of 510 eV and end at 561, the one k-point (¼, ¼, ¼) and 0.01 eV of Gaussian smearing. The meta-GGA r²SCAN and the screened hybrid HSE06 each relaxed all the atoms, at a fixed lattice. The learned potential PET-MAD, which knows no charge, relaxed 8 starts of the bare defect and 42 with the passivant, and proposed their forms. Rough neutral single points, and then the relaxed states' orbitals, suggested which charges could be stable with the Fermi level between about -1.6 and 2.5 eV on HSE06's scale below. No charge past ±4 was tried, nor past ±2 in a cell that differs from the clean one only by an O atom or an added H. r²SCAN relaxed the likeliest forms, and any that were built by rule, with the charge +1, 0 or −1 when bare and 0 with the passivant. In each charge that the passivated one held, it also relaxed any new form among the lowest two that another learned potential found from those forms and 32 or more distortions. For the passivated defect that search had two rounds, whose starts and forms are counted together, repeats included. The second had more and other distortions, and handed up to twice as many forms to r²SCAN. HSE06 relaxed the lowest of them, and further starts. Each charge's lowest state was then solved again with a free spin and a search for lower electronic states. A charge counts only if it stays at the defect, and its periodic images are removed by this study's own solution of Komsa and Pasquarello's model for layered dielectrics. The single points are only of the charges that HSE06 holds. So small a cell can't show a shallow level. A layer's band edges are calculated apart, in the same functional on a k-mesh, and lined up by the potential at its inner atoms. They are the bulk material's, and lack a thin layer's confinement, though a monolayer's are those of the lone sheet. A crystal's have r²SCAN's shift from spin–orbit coupling, which nothing else has, and a glass's lie in the tails of its bands. No energy has vibrations or temperature.", "known_errors": "Against 10 measured activation energies of H₂'s reaction with dangling bonds and of the H's loss, with zero-point terms, HSE06 was 0.35 eV off on average (16% of their size). That missed our marks, but beat predicting no change between like cases. The others' mean misses were: HISS 0.36 eV (17%), r²SCAN 0.39 eV (18%). At the Si and Ge of a channel, its barriers counted from H₂ in the gas were on average 0.33 eV too low (21%), and its energies to free an H atom 0.48 eV too high (18%). Some of the measured barriers count from H₂ dissolved in the oxide, which could move that first error by 0.1 eV (6%) either way. Those are all in Si, SiGe, SiC or SiO₂, and no other material's, passivant's or step's energy was checked. r²SCAN's anharmonic X–H stretches were on average 2.6% from 12 measured ones, some of them on free surfaces. That failed our check, as it did no better between like cases than predicting no change. Against 10 measured levels of dangling bonds at Si and SiC under SiO₂, HSE06 was 0.58 eV off on average (28% of the gap). That failed our check, as it did no better between like cases than predicting no change. On Si its +1/0 levels were on average 0.31 eV too low (28%), and its 0/−1 levels 0.13 eV too high (12%). On SiC those of a C adatom over a second-layer C, which may not be the measured centre, were 2.01 eV too high (62%). Against 46 measured levels of main-group defects in bulk crystals, placed in the middle of such stacks' channels, HSE06 gave a value for 43, and was 0.13 eV off on average (7% of the gap). That missed our marks, but beat predicting no change between like cases. Against 24 measured levels of transition metals placed likewise, HSE06 was 0.18 eV off on average (13% of the gap). That passed our check. Against 9 measured levels in insulators, which are less surely assigned, HSE06 gave a value for 7, and was 0.54 eV off on average (8% of the insulator's calculated gap), mostly too low. That missed our marks, but beat predicting no change between like cases. Against 36 measured valence offsets at insulators, HSE06 was 0.73 eV off on average (36% of their size), mostly too low. That missed our marks, but beat predicting no change between like cases. HSE06's isotropic hyperfine couplings were a median of 22% from 9 measured ones. That missed our marks, but beat predicting no change between like cases. This stack's HSE06 barrier for holes from Ge into amorphous HfO₂, as a mean over its interfaces, is 0.86 eV (32%) under the median of 6 laboratories' measurements, which span 0.6 eV. This stack's HSE06 barrier for electrons from Ge into amorphous HfO₂, as a mean over its interfaces, is 1.05 eV (53%) over the median of 3 laboratories' measurements. A 4×4 k-mesh moved r²SCAN's formation energies of seven defects by up to 0.03 eV (about 1%) in a stack on Si that is 12 Å wide, and a Si vacancy's by 0.18 eV (about 5%) in one of 11 Å. The search for forms had one round unless the method says two, and it can miss a lower one, above all in a glass. After one round, a harder search put some charge over 0.1 eV lower in r²SCAN in 18 of 70 random defects, by 0.55 eV on average (19% of those formation energies) and up to 1.3. After two, a third round did so in 8 of 50 others, by 0.47 eV on average (23% of those formation energies) and up to 1.0. A state with fewer than two unpaired electrons had our DFT code's light search for lower electronic states, and its standard one lowered none of 180 such states. In 139 defects, VASP's r²SCAN levels on the same structures differed by 0.02 eV on average (0.8% of the first layer's HSE06 gap). In 73 cases drawn at random, a wider search from another seed found a passivated form over 0.1 eV lower in r²SCAN for 21, by up to 3.44 eV (74% of its binding energy). In 69 cases, VASP's r²SCAN binding energy on the same structures differed by 0.03 eV on average (0.5%).", "notes": ["The stack was built round an H atom at this site, so a larger passivant may have less room than one that was there as the insulator grew.", "In each charge the search preferred forms in which the passivant stays as a cap on that atom. One with other bonds can be lower.", "In HSE06 the passivant isn't only a cap, as it also bonds to other atoms: in charge 0, Hf199. Such a charge's energies aren't those of one bond.", "The lone interstitial: In HSE06's charge +1 it brings the new bonds Ge34–F216, Ge42–F216, O103–Hf199, Hf119–O148, Hf131–O198, Hf162–O178 and Hf166–O173. In HSE06's charge −1 it makes no bond. In charge +1 the atoms ended in different forms in HSE06 and r²SCAN, so part of their difference is one of structure.", "Bare: At a level outside the gap of Ge, one of the two charges would in time give its carrier to those bands. It stays at the defect here, since this thin cell's gap is wider or its own atoms hold it.", "With the passivant: No other charge was run, as no form had an orbital at the defect that could take one in that range. This cell can't show a shallow level."], "conventions": "Edges, levels and orbitals count from each functional's own valence edge of Ge, where that layer comes nearest to the bare defect, though a lone interstitial inside that layer counts from the edge at its own place. A built-in field makes that edge vary with depth, which moves any energy that changes the charge. A binding energy is what it takes to remove the passivant, and a reaction energy is negative where passivation gives energy off. An energy at an edge or at mid-gap has the Fermi level there in Ge, and each defect in its lowest held charge. Atoms keep their numbers in the clean stack, added ones follow those, and z runs across the layers. Each near atom is at its periodic image nearest the defect, so a bond may cross the cell's edge. An IAO charge is an atom's charge in our DFT code's intrinsic atomic orbitals.", "band_edges_eV": {"HSE06": {"Ge": {"valence": 0.0, "conduction": 0.67}, "amorphous HfO₂": {"valence": -1.79, "conduction": 3.76}}, "HISS": {"Ge": {"valence": 0.0, "conduction": 0.93}, "amorphous HfO₂": {"valence": -2.1, "conduction": 4.25}}, "TASK": {"Ge": {"valence": 0.0, "conduction": 0.73}, "amorphous HfO₂": {"valence": -1.37, "conduction": 3.95}}, "r²SCAN": {"Ge": {"valence": 0.0, "conduction": 0.26}, "amorphous HfO₂": {"valence": -1.26, "conduction": 3.18}}, "G₀W₀ from HSE06, in the bulk crystal, on HSE06's scale, with no like correction to the defect's levels": {"known_error": "G₀W₀'s edges aren't shown to be better than the hybrids'.", "Ge": {"valence": -0.51, "conduction": 0.27}}}, "binding_energy_eV": {"against a free F atom": {"with both in charge 0": {"HSE06": 4.84, "HISS": 4.95, "r²SCAN": 5.03}, "at the valence edge": {"HSE06": 4.8, "HISS": 4.95, "r²SCAN": 4.79}, "at mid-gap": {"HSE06": 4.47, "HISS": 4.73, "r²SCAN": 4.66}, "at the conduction edge": {"HSE06": 4.14, "HISS": 4.27, "r²SCAN": 4.53}}, "against interstitial F, as found at one place 7.1 Å into the Ge": {"at the valence edge, where HSE06 gives that the charge +1": {"HSE06": 2.43, "r²SCAN": 2.05}, "at mid-gap, where HSE06 gives that the charge −1": {"HSE06": 1.89, "r²SCAN": 1.79}, "at the conduction edge, where HSE06 gives that the charge −1": {"HSE06": 1.22, "r²SCAN": 1.53}}}, "reaction_energy_at_mid-gap_eV": {"exchanging atoms with F₂ molecules": {"HSE06": -3.69, "HISS": -4.09, "r²SCAN": -3.8}, "from HF, giving off 1/2 H₂": {"HSE06": -0.79, "HISS": -1.05, "r²SCAN": -0.99}}, "effect on the gap of Ge": {"bare, it has the charge −1 across the gap, as a fixed charge or an ionised acceptor; with the passivant, it is neutral across the gap": ["HSE06", "r²SCAN"], "bare, it has a deep level in the gap; with the passivant, it is neutral across the gap": ["HISS"]}, "lowest_held_charges_as_the_Fermi_level_rises_through_that_gap": {"bare": {"HSE06": ["−1"], "HISS": ["0", "−1"], "TASK": ["−1"], "r²SCAN": ["−1"]}, "passivated": {"HSE06": ["0"], "HISS": ["0"], "r²SCAN": ["0"]}}, "charge_transition_levels_eV": {"bare": {"+1/0": {"HSE06": -0.29, "HISS": -0.16, "TASK": -0.54, "r²SCAN": -0.5}, "0/−1": {"HSE06": -0.04, "HISS": 0.25, "TASK": -0.16, "r²SCAN": -0.24}}, "passivated": "No deep level was found."}, "agreement_of_the_functionals": {"spread_of_the_binding_energy_at_mid-gap": "0.26 eV, or 6% of HSE06's binding energy", "all_give_the_reaction_with_the_elements_one_sign": true, "all_give_one_effect_on_the_gap": false}, "bare_at_mid-gap_in_HSE06": [{"charge": "−1", "net_spin_moment_mu_B": 0, "atoms": [{"atom": "Ge5", "bonds_angstrom": {"Ge10": 2.511, "Ge13": 2.515, "Ge4": 2.609}, "bond_angles_degrees": [90.8, 93.7, 94.9], "iao_charge": -0.16, "iao_charge_in_the_clean_stack": 0.05}], "largest_move_of_a_host_atom_angstrom": {"within 5 Å": 0.51, "beyond": 0.06}, "included_correction_for_periodic_images_eV": 0.04}], "passivated_in_HSE06": [{"charge": "0", "net_spin_moment_mu_B": 0, "atoms": [{"atom": "F216", "bonds_angstrom": {"Ge5": 1.825, "Hf199": 2.427}, "bond_angles_degrees": [156.3], "iao_charge": -0.5}, {"atom": "Ge5", "bonds_angstrom": {"F216": 1.825, "Ge13": 2.423, "Ge10": 2.453, "Ge4": 2.581}, "bond_angles_degrees": [98.5, 106.4, 109.3, 110.1, 115.7, 116.6], "iao_charge": 0.48, "iao_charge_in_the_clean_stack": 0.05}], "new_bonds_angstrom": {"Ge5–F216": 1.83, "Hf199–F216": 2.43}, "largest_move_of_a_host_atom_angstrom": {"within 5 Å": 0.25, "beyond": 0.12}, "included_correction_for_periodic_images_eV": -0.01, "near_atoms_angstrom": {"F216": [0.46, -0.15, -0.77], "Ge5": [-0.46, 0.15, 0.77], "Ge13": [1.36, 1.01, 2.11], "Ge10": [-1.42, -1.82, 1.88], "Ge4": [-2.35, 1.9, 0.63], "Hf199": [2.41, -0.27, -2.21], "O110": [3.02, 1.43, -0.88], "Ge8": [2.5, 2.39, 0.49], "O101": [1.09, 3.33, -0.17], "O121": [0.98, -1.11, -3.23], "O108": [2.83, -2.18, -0.83], "O111": [-0.73, 1.99, -3.13], "O106": [-2.95, 2.23, -0.93], "O176": [1.72, 1.77, -3.09], "O206": [-2.52, -1.35, -2.92], "Ge23": [-0.02, 2.48, 3.48], "Hf129": [-1.76, 0.43, -3.88], "Ge18": [-2.83, -0.48, 3.41], "Ge12": [-1.44, 3.76, 1.94]}}], "run_times": ["r²SCAN relaxation in our DFT code, 21 runs (214 to 216 atoms): 195 to 1,299 s each on 16 vCPUs (AMD EPYC, Intel Xeon, Intel Xeon 6975P-C, Intel Xeon Platinum 8259CL).", "search of the defect's forms with the learned potential PET-MAD, 5 runs (214 to 216 atoms): 139 to 201 s each on 16 vCPUs (AMD EPYC, Intel Xeon).", "r²SCAN single point with a search for lower states in our DFT code, 7 runs (214 to 216 atoms): 178 to 693 s each on 32 vCPUs (AMD EPYC, AMD EPYC 9755, Intel Xeon).", "r²SCAN rough single points on the proposed forms in our DFT code, 6 runs (214 to 216 atoms): 74 to 441 s each on 16 vCPUs (AMD EPYC, Intel Xeon).", "HSE06 relaxation in our DFT code (215 atoms): 27 s on one H200.", "HSE06 single point with a search for lower states in our DFT code, 4 runs (214 to 215 atoms): 62 to 68 s each on one H200.", "HSE06 relaxation in our DFT code, 4 runs (214 to 215 atoms): 314 to 709 s each on 32 vCPUs (AMD EPYC, Intel Xeon).", "HISS single point with a search for lower states in our DFT code, 4 runs (214 to 215 atoms): 72 to 97 s each on one H200.", "TASK single point with a search for lower states in our DFT code, 4 runs (214 to 215 atoms): 187 to 402 s each on 32 vCPUs (AMD EPYC, Intel Xeon).", "relaxations with a learned potential, and not DFT, 6 runs (215 to 216 atoms): 6 to 13 s each on one shared H100.", "HSE06 single point with a search for lower states in our DFT code (215 atoms): 1,596 s on 60 vCPUs (Intel Xeon).", "HISS single point with a search for lower states in our DFT code (215 atoms): 85 s on one H100.", "r²SCAN relaxation in our DFT code, 2 runs (215 to 216 atoms): 15 s each on one H100.", "HSE06 relaxation in our DFT code, 4 runs (216 atoms): 23 to 49 s each on one H100.", "HSE06 single point with a search for lower states in our DFT code, 3 runs (216 atoms): 64 to 69 s each on one H100."]}